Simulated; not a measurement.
{"formula": "TaMnGe", "space_group": "P-62m", "property": "electric field gradients and quadrupole couplings", "method": {"name": "r²SCAN", "program": "dft", "known_error": "In our tests on 74 crystals, none a known magnet or with a U, 83 quadrupole couplings lay typically 10% from the measured ones, but small ones can be far off, and in four salts with nearly degenerate d orbitals Fe's Mössbauer splittings were mostly 1.6 to 3 times too large."}, "notes": ["The gradients are for atoms at rest. Vzz is the tensor's principal value of largest size. A coupling is the size of eQVzz/h, for the isotope's tabulated quadrupole moment Q (Stone, IAEA, INDC(NDS)-0833, 2021). A site's number counts its element's sites in the structure's order.", "Spin–orbit coupling is left out, which can move the gradients at and beside Ta. In our tests it moved some heavy elements' by next to nothing, and Bi's in Bi₂Se₃ by over half.", "The remaining notes are on the crystal's structure and ground state.", "A non-collinear magnetic order, of which none was calculated, may be lower.", "r²SCAN can give a metal moments that are too large, or that the real one lacks, and can choose the wrong order.", "r²SCAN's large moments on Mn made several metals' volumes over 5% too large in our tests."], "caution": "Some of these results are doubtful; see the notes after them.", "values": {"sites": {"Ta": {"Vzz_1e21_V_per_m2": -8.79, "asymmetry": 0.79, "isotope": "181Ta", "quadrupole_coupling_size_MHz": 674, "highest_NQR_line_MHz": 135}, "Mn": {"Vzz_1e21_V_per_m2": 0.39, "asymmetry": 0.41, "Vzz_axis": "at right angles to c", "isotope": "55Mn", "quadrupole_coupling_size_MHz": 3.1, "highest_NQR_line_MHz": 0.901}, "Ge1": {"Vzz_1e21_V_per_m2": -2.14, "asymmetry": 0.17, "isotope": "73Ge", "quadrupole_coupling_size_MHz": 10.1, "highest_NQR_line_MHz": 1.68}, "Ge2": {"Vzz_1e21_V_per_m2": -0.94, "asymmetry": 0.8, "isotope": "73Ge", "quadrupole_coupling_size_MHz": 4.43, "highest_NQR_line_MHz": 0.699}}}, "structure": {"cell": {"a": 6.597, "c": 3.576}, "sites": [["Ta", "3f", 0.4117, 0, 0], ["Mn", "3g", 0.7469, 0, 0.5], ["Ge", "1a", 0, 0, 0], ["Ge", "2d", "1/3", "2/3", 0.5]], "relaxed_in": "r²SCAN", "starting_structure": "a calculated one from the Materials Project"}, "ground_state": {"method": "r²SCAN", "program": "dft", "energy_above_hull_meV_per_atom": 0, "magnetic_order": "ferrimagnetic", "kind_of_order_is_decided_in_this_method": false}, "notes_on_the_results": {"notes": ["By Löwdin's projections, Mn's d orbitals hold 5.78 electrons, and dxy + dx²−y² − (dxz + dyz)/2 − dz² is +0.02, with z along the axis of Vzz. These counts move charge from anions to cations, so they compare only between sites with like neighbours, and to about 0.03 electron. A positive imbalance makes Vzz more positive, but uneven p orbitals, which aren't counted, often outweigh it.", "At Ta, Ge1 and Ge2, a coarser mesh of k-points may change the gradient by up to a quarter, or by 0.04 × 10²¹ V/m² where it is small.", "The gradients are those of the magnetic state, whose order, uneven filling of the orbitals or slight distortion can give a site a gradient or an asymmetry that the structure's symmetry forbids. Where it makes a site's atoms differ, the largest is given. Vzz runs from −0.29 to +0.39 at Mn and from −8.79 to −7.86 at Ta. An NQR line leaves out the hyperfine field of that order, which would split it.", "Where the asymmetry is near 1, Vzz's sign and axis say little.", "The remaining notes are on the crystal's structure and ground state.", "The magnetic order is undecided, since most of the net moment is that of Mn spins, alone or in chains or layers, on which the other spins' couplings largely cancel, and no order was obtained that differs only in that these alternate.", "In its magnetic order, a distortion shifts atoms by up to 0.02 Å, which is averaged out in the structure that is given."]}, "run_times": {"this_property": ["r²SCAN single point with electric field gradients, 2 runs (9 atoms, spin-polarised): 1.9 min (3,040 k-points) and 2.0 min (1,500 k-points) on 16 vCPUs.", "r²SCAN single point (9 atoms, 896 k-points, spin-polarised): 49 s on 16 vCPUs (AMD EPYC).", "Together these used 75 vCPU-minutes."]}}